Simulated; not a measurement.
{"formula": "GdAgW2O8", "space_group": "C2/m", "property": "relaxed structure and formation energy", "method": {"name": "r²SCAN", "program": "our DFT code", "known_error": "On oxides and halides in our tests, it missed measured formation enthalpies by 0.07 eV per atom and volumes by 1% on average. Its competing phases and elements may have used any of our builds. Put on one zero, their energies agreed within 0.13 meV per atom in nine of ten, but about one magnetic run in fifty ended in another state."}, "notes": ["A learned potential took the relaxation's first steps, and DFT finished it. No distortion of lower symmetry was looked for, except any that an order of spins or orbitals brings, so the crystal may be unstable against one.", "The values with spin–orbit coupling rest on a further run, with no atom moved and the spins started along c. All the others leave it out. In our tests on six compounds, our DFT code and VASP differed by 0.01 eV per atom on average in the coupling's effect on the formation energy.", "The hull is built from a list of measured and predicted phases of these elements, in the same method. Most of those were relaxed by a learned potential and then loosely by DFT, which in a few left the potential's cell as it was.", "In our tests the cohesive energies of 22 transition metals missed by 0.4 eV per atom on average, and a compound carries its elements' errors in proportion.", "A label such as W1 counts that element's sites, in the structure's order.", "Our list of phases has no other structure of this formula, so none was compared.", "In a wide-gap oxide of Ti, V, Nb, Ta, Mo or W, the gap in r²SCAN is typically 0 to 15% below the measured edge of absorption, by our tests.", "r²SCAN can choose the wrong magnetic order, or give one to a crystal that really has none."], "caution": "Some of these results are doubtful; see the notes after them.", "structure": {"cell": {"a": 9.979, "b": 10.815, "c": 7.261, "beta": 127.45}, "sites": [["Ag", "4i", 0.187, 0, 0.5151], ["Gd", "4g", 0, 0.1945, 0], ["W", "4h", 0, 0.3344, 0.5], ["W", "4i", 0.293, 0, 0.0301], ["O", "4i", 0.0608, 0, 0.8664], ["O", "4i", 0.4789, 0, 0.6625], ["O", "8j", 0.0495, 0.235, 0.3557], ["O", "8j", 0.173, 0.3718, 0.0901], ["O", "8j", 0.2237, 0.3764, 0.7535]], "relaxed_in": "r²SCAN", "before_relaxation": {"source": "a calculated one from the Materials Project", "space_group": "C2/m", "cell": {"a": 10.17, "b": 10.911, "c": 7.381, "beta": 127.31}, "sites": [["Ag", "4i", 0.1851, 0, 0.5176], ["Gd", "4g", 0, 0.1996, 0], ["W", "4h", 0, 0.3366, 0.5], ["W", "4i", 0.2884, 0, 0.033], ["O", "4i", 0.0571, 0, 0.8631], ["O", "4i", 0.4784, 0, 0.6576], ["O", "8j", 0.0488, 0.2342, 0.3545], ["O", "8j", 0.1718, 0.371, 0.0853], ["O", "8j", 0.2262, 0.3753, 0.7563]]}}, "values": {"formation_energy_eV_per_atom": -2.45, "energy_above_hull_meV_per_atom": 0, "cohesive_energy_eV_per_atom": 6.25, "band_gap_eV": 3.26, "gap_is_direct": false, "least_direct_gap_eV": 3.33, "density_g_per_cm3": 8.12, "volume_Å3_per_atom": 12.96, "magnetic_order": "ferromagnetic", "kind_of_order_is_decided_in_this_method": false, "net_moment_μB_per_formula_unit": 7.0, "formation_energy_with_spin_orbit_eV_per_atom": -2.439, "band_gap_with_spin_orbit_eV": 3.17, "dimensions_of_bonding": 3, "is_polar": false, "nearest_neighbours_Å": {"W–O": 1.77, "Gd–O": 2.32, "Ag–O": 2.34}, "neighbours": {"Ag": "8 O at 2.34 to 2.91 Å [1 more O at 3.46 Å]", "Gd": "8 O at 2.32 to 2.54 Å [GdO₈ square antiprism]", "W1": "6 O (2 at 1.77, 2 at 1.89 and 2 at 2.22 Å) [WO₆ octahedron, uneven bonds, angles 73 to 105°]", "W2": "6 O at 1.78 to 2.15 Å [WO₆ octahedron, uneven bonds, angles 74 to 103°]", "O1": "1 W at 1.85 Å, 1 Ag at 2.34 Å and 2 Gd at 2.54 Å", "O2": "3 W (1 at 2.00 and 2 at 2.22 Å) and 1 Ag at 2.42 Å", "O3 and O4": "1 W at 1.77 to 1.78 Å, 1 Gd at 2.36 to 2.39 Å and 1 Ag at 2.69 to 2.78 Å", "O5": "2 W at 1.89 and 2.15 Å, 1 Gd at 2.32 Å and 1 Ag at 2.91 Å"}, "shortest_distances_of_other_pairs_Å": {"Ag–W": 3.21, "W–W": 3.25, "Gd–W": 3.5, "Ag–Ag": 3.6, "Ag–Gd": 3.66}, "lowest_mixture_of_other_formulas": [{"formula": "Gd2W3O12", "space_group": "C2/c", "share_of_atoms": 0.708, "formation_energy_eV_per_atom": -2.836, "structure_is_from": "the Materials Project"}, {"formula": "Ag2WO4", "space_group": "Pnnm", "share_of_atoms": 0.292, "formation_energy_eV_per_atom": -1.41, "structure_is_from": "the Materials Project"}], "energy_above_that_mixture_meV_per_atom": -30}, "notes_on_the_results": {"notes": ["The lowest orders that were compared lie within 1 meV per magnetic atom of each other, so in this method the crystal would order only below about 10 K, if at all, unless other pairs of spins couple more strongly.", "Through its 8 O, Ag shares faces with 2 Gd, edges with 4 W, and corners with 2 Gd and 4 W. Through its 8 O, Gd shares faces with 2 Ag, edges with 1 Gd and 2 W, and corners with 2 Ag and 6 W. Through its 6 O, W1 shares edges with 2 Ag and 3 W, and corners with 2 Ag and 4 Gd. Through its 6 O, W2 shares edges with 2 Ag, 2 Gd and 2 W, and corners with 2 Ag and 2 Gd.", "The formation energy is relative to fcc Ag, ferromagnetic hcp Gd, bcc W and O₂ molecules.", "The magnetic order is undecided, since the lowest states are too close to rank with confidence.", "The band gap is indirect, from Γ to a point near k = (0.28, 0, 0.15). Both edges of the gap belong to the minority spin. The least direct gap within one spin lies at a point near k = (0, 0.31, 0). Here k is in the reciprocal axes of the conventional cell."]}, "run_times": {"relaxation_and_ground_state": ["The learned potential PET-OMat, first guess at the structure, which DFT may not use (24 atoms): 15 s on 4 vCPUs (AMD EPYC).", "Our DFT code, r²SCAN single point, 8 runs (24 atoms, spin-polarised): from 22 s to 45 s (both of those: 3×3×3 k-mesh, light settings) on 4 vCPUs (Intel Xeon), summing to 4.2 min.", "Our DFT code, r²SCAN single point, 12 runs (spin-polarised): from 12 s (48 atoms, 12 k-points, light settings) to 49 s (24 atoms, 5×5×5 k-mesh) on 16 vCPUs, summing to 4.4 min.", "Our DFT code, r²SCAN relaxation (24 atoms, 32 k-points, spin-polarised, 8 steps): 35 s on 16 vCPUs (Intel Xeon).", "Our DFT code, r²SCAN single point with band energies, 4 runs (24 atoms, spin-polarised): from 19 s (3×3×3 k-mesh, bands at 16 k-points) to 51 s (5×5×5 k-mesh, bands at 30 k-points) on 16 vCPUs (Intel Xeon), summing to 2.7 min.", "Our DFT code, r²SCAN+SOC single point with band energies (24 atoms, 3×3×3 k-mesh, bands at 16 k-points): 41 s on 16 vCPUs (Intel Xeon).", "Together these used 2.5 vCPU-hours."]}}